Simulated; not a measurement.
{"formula": "PbAlO(BO3)", "space_group": "Pnma", "property": "relaxed structure and ground state", "method": {"name": "revPBE", "program": "dft", "in_general": "The crystal is relaxed with density functional theory in a plane-wave PAW code, using revPBE, a GGA functional, with spin. DFT starts from a learned potential's guess (PET-MAD or PET-OMat) where that lies near the starting structure, and from the starting structure too where the guess goes far. A few collinear magnetic orders are tried wherever a moment survives, and the relaxation keeps the starting symmetry unless such an order lowers it. All this is at 0 K, for perfectly ordered crystals, without zero-point energy, spin–orbit coupling, a Hubbard U or long-range dispersion forces.", "caveats": ["Spin–orbit coupling, which is left out, may narrow this gap. In our tests on 186 insulators with lead, pooled over methods from PBE and r²SCAN to hybrids and G₀W₀, it took 0.3 eV off the gap in the median, and up to 1.4."]}, "values": {"volume_Å3_per_atom": 12.5, "density_g_per_cm3": 5.87, "formation_energy_eV_per_atom": -2.161, "band_gap_eV": 3.29, "least_direct_gap_eV": 3.45, "magnetic_order": "none"}, "structure": {"cell": {"a": 7.332, "b": 5.868, "c": 8.134}, "sites": [["Pb", "4c", 0.0862, 0.25, 0.3604], ["Al", "4a", 0, 0, 0], ["B", "4c", 0.2699, 0.25, 0.7552], ["O", "4c", 0.1621, 0.25, 0.8958], ["O", "4c", 0.4104, 0.25, 0.3877], ["O", "8d", 0.1736, 0.5462, 0.1824]], "relaxed_in": "revPBE", "starting_structure": "a measured one from the Crystallography Open Database", "before_relaxation": {"space_group": "Pnma", "cell": {"a": 6.921, "b": 5.713, "c": 8.021}, "sites": [["Pb", "4c", 0.0623, 0.25, 0.3619], ["Al", "4a", 0, 0, 0], ["B", "4c", 0.2701, 0.25, 0.7585], ["O", "4c", 0.1669, 0.25, 0.9039], ["O", "4c", 0.4002, 0.25, 0.3885], ["O", "8d", 0.1722, 0.5436, 0.1844]]}}, "measured": ["Measured at an unlisted temperature: a = 6.921 Å, b = 5.713 Å and c = 8.021 Å (Park et al., Solid State Sciences 5, 565, 2003; COD 1533961). The relaxed volume is 10.3% larger. In the measured cell, the relaxed fractional coordinates put every atom within 0.17 Å of its measured place."], "notes_on_the_results": {"notes": ["Relaxed PbAlO(BO₃): space group Pnma, 28 atoms in the primitive cell, 12.50 Å³ per atom, 5.87 g/cm³", "Neighbours: Pb has 4 O (2 at 2.35 and 2 at 2.39 Å) [PbO₄, all to one side, with angles of 68, 78, 95 and 128°]. Al has 6 O (2 at 1.85, 2 at 1.97 and 2 at 2.07 Å) [AlO₆ octahedron, uneven bonds, angles 81 to 99°]. B has 3 O (1 at 1.39 and 2 at 1.40 Å). O1 has 1 B at 1.39 Å and 2 Al at 2.07 Å. O2 has 2 Al at 1.85 Å (105° apart) and 2 Pb at 2.39 Å. O3 has 1 B at 1.40 Å, 1 Al at 1.97 Å (B–O–Al 129°) and 1 Pb at 2.35 Å. The shortest Al–Al distance is 2.93 Å, Pb–Al 3.34 Å and Pb–Pb 3.92 Å.", "Formation energy: −2.161 eV per atom, from fcc Pb (space group Fm-3m), fcc Al (space group Fm-3m), α-rhombohedral B (space group R-3m) and O₂ molecules.", "Magnetism: no moments survive from a start with parallel spins.", "Band gap (revPBE): 3.29 eV, indirect, from Γ to a point near k = (0, 0.26, 0.27). The least direct gap is 3.45 eV, at a point near k = (0, 0.15, 0). Spin–orbit coupling, which is left out, may narrow this gap. In our tests on 186 insulators with lead, pooled over methods from PBE and r²SCAN to hybrids and G₀W₀, it took 0.3 eV off the gap in the median, and up to 1.4. Here k is in the reciprocal axes of the conventional cell."]}, "run_times": {"this_calculation": ["revPBE single point, 2 runs (28 atoms): 18 s (120 k-points) and 27 s (36 k-points, spin-polarised) on 4 vCPUs (AMD EPYC).", "revPBE relaxation (28 atoms, 36 k-points, 8 steps): 35 s on 4 vCPUs (AMD EPYC).", "revPBE single point with band energies (28 atoms, 36 k-points, bands at 56 k-points): 5 s on 16 vCPUs (AMD EPYC).", "revPBE single point with band energies, 2 runs (28 atoms, 36 k-points): 18 s (bands at 21 k-points) and 19 s (bands at 10 k-points) on 4 vCPUs (AMD EPYC).", "Together these used 9.1 vCPU-minutes."]}}